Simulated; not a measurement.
{"formula": "InNbTe2", "space_group": "P-6m2", "property": "orbital make-up of the electronic states", "method": {"name": "r²SCAN+rVV10, with Löwdin's projections of the states", "program": "our DFT code", "known_error": "In our tests on 61 crystals, our DFT code and VASP agreed within 0.05 eV on a centre and 1 point on a share nine times in ten, but another choice of orbitals often changes a share by 10 to 60% of itself, and typically moves a centre by 0.1 eV, or by 0.3 for an early metal's d and 0.7 for a metal's p."}, "notes": ["Our DFT code projects the states on free atoms' orbitals, made orthogonal by Löwdin's method, and our own script averages over energy, so counts and shares are approximate.", "A shell's centre is the mean energy of the middle 80% of its filled states, over all its element's atoms, and its marks are the means around their 10% and 90% points. Its count includes its share of the bonds, so a formally empty shell has one too.", "Energies are from the Fermi level, and states are counted down to −17 eV. A shell may have gaps between its marks, so its centre is a mean and needn't be a level. Weight in a distant band can pull a mark far out, and the centre too.", "Densities of states are of both spins, and are converged to about 5%, except beside narrow peaks and in dips. Those at the Fermi level are averaged over about 0.1 eV, so beside a steep edge they take in its tail.", "The rest of the states lies in shells that aren't named, such as most elements' outer s, or in no orbital, as between the atoms. Most metals' empty p shells aren't projected on, so their neighbours' counts and shares take in part of that weight.", "These states are calculated without spin–orbit coupling, which would split In 5p and Te 5p."], "values": {"filled_shells": {"In 5s": {"electrons_per_atom": 1.5, "centre_eV": -4.36, "lower_mark_eV": -6.6, "upper_mark_eV": -1.2}, "In 5p": {"electrons_per_atom": 1.5, "centre_eV": null, "lower_mark_eV": null, "upper_mark_eV": -0.3}, "Nb 4d": {"electrons_per_atom": 4.4, "centre_eV": -2.17, "lower_mark_eV": null, "upper_mark_eV": -0.3}, "Te 5s": {"electrons_per_atom": 1.7, "centre_eV": -11.38, "lower_mark_eV": -12.3, "upper_mark_eV": -8.0}, "Te 5p": {"electrons_per_atom": 4.1, "centre_eV": -3.05, "lower_mark_eV": -5.1, "upper_mark_eV": -1.0}}, "states_at_the_fermi_level_per_eV_per_atom": 0.49, "mean_states_per_eV_per_atom_in_ranges_from_the_fermi_level": {"−1.5 to 0 eV": 0.78, "−0.3 to 0 eV": 0.77, "0 to 0.3 eV": 0.37, "0 to 1.5 eV": 0.25}, "shares_at_the_fermi_level_percent": {"Nb 4d": 52, "Te 5p": 20, "In 5p": 16, "In 5s": 7, "Te 5s": 1, "the rest": 4}, "states_at_the_fermi_level_per_eV_per_atom_of_its_element": {"In 5s": 0.14, "In 5p": 0.31, "Nb 4d": 1.01, "Te 5s": 0.012, "Te 5p": 0.19}}, "structure": {"cell": {"a": 3.628, "c": 10.003}, "sites": [["In", "1a", 0, 0, 0], ["Nb", "1d", "1/3", "2/3", 0.5], ["Te", "2g", 0, 0, 0.3178]], "relaxed_in": "r²SCAN+rVV10", "starting_structure": "a calculated one from the Alexandria database"}, "ground_state": {"method": "r²SCAN+rVV10", "program": "our DFT code", "energy_above_hull_meV_per_atom": 105, "magnetic_order": "none"}, "notes_on_the_results": {"notes": ["Part of In 5p lies far down, among the s bands, which pull its lower mark down to −8.1 eV, and can pull its centre too, which comes out at −2.70 eV, so neither is given as a value.", "Part of Nb 4d lies far down, among the s bands, which pull its lower mark down to −6.6 eV, so that isn't given as a value.", "Within 1.5 eV of the Fermi level the density of states, per eV and atom and averaged over about 0.1 eV, is highest (1.12) at −1.25 eV. Within 1.5 eV of the Fermi level it is lowest (0.13) at +0.70 eV."]}, "run_times": {"this_property": ["Our DFT code, r²SCAN+rVV10 single point with density of states (4 atoms, 484 k-points, 3,087-point k-mesh for the density of states): 36 s on 4 vCPUs (AMD EPYC)."]}}